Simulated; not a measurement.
{"material": "amorphous Al₅₈La₂₉Ta₁₃ oxide", "family": "amorphous high-κ oxides", "design": {"base": "Al", "second": "La", "second_percent": 29, "third": "Ta", "third_percent": 13, "fourth": null, "fourth_percent": 0, "nitrogen": 0}, "nominal_atomic_percent": {"Al": 22.05, "La": 11.03, "O": 61.98, "Ta": 4.94}, "method": "The learned potential PET-MAD-S 1.6 cooled 6 melts of about 100 atoms (starting temperature 3500 to 3900 K) at 78 to 86 K/ps, with its pressure corrected to DFT's, to 45% of their starting temperature, and then to 300 K in a few ps. r²SCAN+rVV10 then relaxed each glass's atoms and volume at 0 K. Springs kept the hot anions from pairing. So fast a quench leaves more disorder than a real glass has, and the composition may really crystallise or unmix. VASP then calculated the cells in r²SCAN+rVV10 at one k-point, without spin. A cell counts as relaxed if no force is over 0.15 eV/Å. A learned potential proposes how the ions follow a strain or a field, and directions in which it slides are pinned. That can leave one cell's modulus a fifth too high. The moduli are Voigt's averages, an upper bound. Neighbours are counted within 1.32 times the cation's usual distance to its three nearest anions, and their means are over the cations. The mean bond length averages each kind of bond's median. The formation energy is from the elements' crystals and molecules, whose runs had their own cutoff and k-meshes, with no correction. The electrons' responses are plain r²SCAN's. The spectrum is of independent electrons on a finer mesh, with the empty bands raised by HSE06's shift. Tauc's line is fitted where α is 30,000 to 200,000 per cm, and no gap is given where it ends well below the cells' lowest transitions. The index is at 633 nm, from ε∞ in a finite field, with that spectrum's dispersion.", "check_against_measurements": {"summary": "Against measurements on dense films and bulk glasses of oxides and oxynitrides, this method's mean error, and its root-mean-square error in a change, were: density 1% low and 5% (45 cases); Young's modulus 18% low and 21% (29 cases); index 1% high and 3% (34 cases); dielectric constant κ 3% low and 37% (76 cases); Tauc gap 13% low and 23% (31 cases, and 1 with no value). Over amorphous materials of all sorts, they were 1% high and 2% for 50 bond lengths, and 1% high and 13% for 53 coordination numbers. No formation energy or thermal conductivity was compared.", "properties": {"density": {"bar": "met", "least_change_taken_as_resolved": "12%"}, "Young's modulus": {"bar": "missed, with an error in a change of 21% (23% among films), against a bar of 11% and 64% for predicting no change", "least_change_taken_as_resolved": "26%"}, "refractive index": {"bar": "missed, with an error in a change of 4.1% among films, against a bar of 3.5% and 19% for predicting no change", "least_change_taken_as_resolved": "7%"}, "dielectric constant κ": {"bar": "missed, with an error in a change of 37% (45% among films), against a bar of 15% and 90% for predicting no change", "least_change_taken_as_resolved": "57%"}, "Tauc gap": {"bar": "missed, with an error in a change of 23%, against a bar of 9% and 39% for predicting no change", "least_change_taken_as_resolved": "26%"}, "mean bond length": {"bar": "missed, with an error in a change of 2.7% among films, against a bar of 2% and 22% for predicting no change", "least_change_taken_as_resolved": "4%"}, "mean coordination number": {"bar": "missed, with an error in a change of 13% (15% among films), against a bar of 10% and 69% for predicting no change", "least_change_taken_as_resolved": "17%"}}}, "density_g_per_cm3": {"mean": 5.144, "standard_error": 0.025, "cells": 6}, "youngs_modulus_gpa": {"mean": 112.408, "standard_error": 3.386, "cells": 6}, "refractive_index": {"mean": 1.874, "standard_error": 0.004, "cells": 4}, "static_dielectric_constant": {"mean": 15.38, "standard_error": 0.359, "cells": 4}, "tauc_gap_ev": {"mean": 5.302, "standard_error": 0.095, "cells": 4}, "mean_coordination": {"mean": 5.452, "standard_error": 0.04, "cells": 6}, "mean_bond_length_angstrom": {"mean": 2.098, "standard_error": 0.007, "cells": 6}, "formation_energy_ev_per_atom": {"mean": -3.382, "standard_error": 0.007, "cells": 6}, "reuss_lower_bound_on_youngs_modulus_gpa": 103.324, "neighbours": {"Al": {"O": {"number": 4.379, "median_distance_angstrom": 1.786}}, "La": {"O": {"number": 7.364, "median_distance_angstrom": 2.51}}, "O": {"Al": {"number": 1.554, "median_distance_angstrom": 1.786}, "La": {"number": 1.306, "median_distance_angstrom": 2.51}, "Ta": {"number": 0.481, "median_distance_angstrom": 1.991}}, "Ta": {"O": {"number": 5.967, "median_distance_angstrom": 1.991}}}, "spectrum": {"note": "Near and below the gap it includes the defect states that so fast a quench leaves.", "photon_energy_ev": [4.3, 4.8, 5.3, 5.8, 6.3, 6.8, 7.3, 7.8, 8.3], "epsilon_2": [0.0, 0.0, 0.019, 0.275, 0.94, 2.021, 2.786, 2.946, 3.044]}, "notes_on_the_results": {"remarks": ["HSE06's highest filled and lowest empty levels at Γ, which may be a defect's, lie 5.17, 5.13, 5.20, 5.40 eV apart in the cells. It puts the six levels on each side of the gap 1.14 eV further apart, on average, than r²SCAN does.", "Tauc's line is fitted to the cells' mean r²SCAN spectrum of independent electrons, raised by that much, where α is 30,000 to 200,000 cm⁻¹. α first reaches 10,000 cm⁻¹ at 5.45 eV and 100,000 cm⁻¹ at 6.20 eV.", "The cells' own indices are 1.880, 1.882, 1.863, 1.870, and those cells' mean density is 5.116 g/cm³."]}, "run_times": ["melt and quench on the learned potential PET-MAD-S 1.6 (with VASP's single points, to correct its pressure), 6 runs (100 atoms): 4,196 to 5,140 s each on 4 vCPUs (AMD EPYC, Intel Xeon).", "r²SCAN+rVV10 relaxation in VASP, 6 runs (100 atoms): 207 to 967 s each on 16 vCPUs (AMD EPYC, Intel Xeon).", "r²SCAN response to a field in VASP, 4 runs (100 atoms): 960 to 2,182 s each on 16 vCPUs (AMD EPYC, Intel Xeon).", "r²SCAN+rVV10 force constants in VASP, 4 runs (100 atoms): 386 to 837 s each on 16 vCPUs (AMD EPYC, Intel Xeon).", "r²SCAN+rVV10 elastic constants in VASP, 6 runs (100 atoms): 891 to 1,776 s each on 16 vCPUs (AMD EPYC, Intel Xeon).", "HSE06 levels in VASP, 4 runs (100 atoms): 145 to 392 s each on 16 vCPUs (Intel Xeon).", "r²SCAN optical spectrum in VASP, 4 runs (100 atoms): 601 to 1,005 s each on 16 vCPUs (AMD EPYC)."]}